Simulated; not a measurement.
{"formula": "Lu2Ru1.25Sn0.75O7", "space_group": "Fd-3m", "property": "random alloy", "of": {"alloy": "Lu2(Ru1-xSnx)2O7", "x": 0.375}, "method": {"name": "r²SCAN on a special quasirandom cell of 88 atoms, at 0 K and without the entropy of mixing; the gap is HSE06's without spin–orbit coupling, from that cell's highest filled level to its lowest empty one", "program": "The DFT code, and icet 4.0 for the arrangement", "known_error": "In our one test on a magnet of a 4d or 5d metal HSE06's gap was about 2 eV wider than the measured one, and in 44 magnetic insulators of 3d metals it missed by 0.7 eV on average."}, "notes": ["The gap is that of one small arrangement, whose outermost levels may lie on a few atoms, so it can differ in a larger cell.", "In our tests two codes' mixing energies differed by up to 1.3 meV per atom, which here would be 0.03 eV in the interaction parameter.", "Without a U, r²SCAN's gap in a compound with moments on an open d shell can be several times too narrow, or missing.", "HSE06 can hold up the moments of an open d shell, and open a false gap in a compound that is really a metal, or make a real gap far too wide.", "r²SCAN can choose the wrong magnetic order for an end member, or give one to a crystal that really has none.", "Spin–orbit coupling is left out, though it is strong on Ru, and can change or remove the moments, and with them the order and any gap.", "The distances are means over each shared site's 6 nearest atoms."], "values": {"band_gap_eV": 2.08, "mixing_energy_meV_per_atom": 8.8, "interaction_parameter_eV_per_shared_site": 0.205, "formation_energy_eV_per_atom": -2.552, "net_spin_moment_μB_per_atom": 0.0, "mean_sizes_of_spin_moments_in_atomic_spheres_μB": {"Ru": 1.2}, "density_g_per_cm3": 8.62, "volume_Å3_per_atom": 11.86, "volume_above_vegards_law_percent": 0.0, "mean_nearest_neighbour_distances_Å": {"Ru–O": 1.99, "Sn–O": 2.04}}, "structure": {"origin_choice": 2, "cell": {"a": 10.145}, "sites": [["Lu", "16c", 0, 0, 0], [{"Ru": 0.625, "Sn": 0.375}, "16d", 0.5, 0.5, 0.5], ["O", "8a", 0.125, 0.125, 0.125], ["O", "48f", 0.4101, 0.125, 0.125]], "relaxed_in": "r²SCAN", "starting_structure": "one between the relaxed Lu2Ru2O7 and Lu2Sn2O7, both begun in the structure of Lu2Ru2O7, which is a calculated one from the Materials Project"}, "ground_state": {"method": "r²SCAN", "program": "dft", "energy_above_hull_meV_per_atom": 9}, "notes_on_the_results": {"notes": ["The cell's spins were started in the antiferromagnetic order that was found for Lu2Ru2O7. No other start was tried, so a lower state may exist, and a real alloy's spins may be disordered. The mixing energy is taken from each end member's own lowest state, which for Lu2Sn2O7 has no moments.", "The search for the arrangement kept half of the Sn atoms on the sites of each direction of spin, as a random alloy has them on average. The cell is partly ordered, since its pairs' correlations miss a random alloy's by up to 0.56, so its mixing energy may differ from a random alloy's.", "The structure is the supercell's average, in Lu2Ru2O7's symmetry, and the atoms lie up to 0.07 Å from its sites. A learned potential took the relaxation's first steps, and DFT finished it.", "The formation energy is relative to hcp Lu (ferromagnetic in r²SCAN, unlike the real metal; the moments lower that metal by about 25 meV per Lu atom), hcp Ru, grey Sn and O₂ molecules."]}, "run_times": {"this_property": ["r²SCAN single point, 4 runs (22 atoms): from 10 s (5×5×5 k-mesh, light settings) to 20 s (128 k-points, spin-polarised, light settings) on 4 vCPUs (AMD EPYC), summing to 62 s.", "r²SCAN single point, 11 runs (spin-polarised): from 8 s (22 atoms, 5×5×5 k-mesh, light settings) to 16 min (88 atoms, 45 k-points) on 16 vCPUs, summing to 21 min.", "r²SCAN relaxation, 4 runs (spin-polarised): from 13 s (22 atoms, 6×6×6 k-mesh, 5 steps) to 13 min (88 atoms, 3×3×3 k-mesh, 5 steps) on 16 vCPUs, summing to 16 min.", "r²SCAN single point with band energies, 5 runs (spin-polarised): from 51 s (44 atoms, 72 k-points, bands at 8 k-points) to 26 min (88 atoms, 45 k-points, bands at 29 k-points) on 16 vCPUs, summing to 54 min.", "The learned potential PET-MAD, first guess at the structure, which DFT may not use (22 atoms): 9 s on 4 vCPUs (AMD EPYC).", "r²SCAN single point, 2 runs (22 atoms): 19 s (5×5×5 k-mesh) and 34 s (4×4×4 k-mesh, spin-polarised) on 4 vCPUs (Intel Xeon).", "r²SCAN relaxation (22 atoms, 4×4×4 k-mesh, 4 steps): 36 s on 4 vCPUs (Intel Xeon).", "r²SCAN single point with band energies, 2 runs (22 atoms, 4×4×4 k-mesh): 17 s (bands at 2 k-points) and 22 s (bands at 20 k-points) on 4 vCPUs (Intel Xeon).", "The learned potential PET-OMat, relaxations of the shaken end members, with the choice of their supercell (88 atoms): 24 s on 4 vCPUs (Intel Xeon).", "icet and the learned potential PET-OMat, search for a special quasirandom structure, and its relaxation to start DFT from, 2 runs (88 atoms): 29 to 42 s each on 4 vCPUs.", "HSE06 single point with band energies (88 atoms, 8 k-points, bands at 1 k-point, spin-polarised): 13 min on 32 vCPUs (Intel Xeon).", "Together these used 31 vCPU-hours.", "Its runs, timed or not, include those on its pure end members."]}}